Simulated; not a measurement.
{"formula": "In3AlO6", "space_group": "R-3", "property": "point defect", "of": {"defect": "Mg on Al's site", "site": ["Al", "3b", 0, 0, 0.5]}, "method": {"name": "r²SCAN supercell at one k-point, searched from several starting structures in PBEsol, corrected for its size, and set against HSE06's band edges", "program": "VASP 6.6.1, with our DFT code for the band edges and the permittivity, and pydefect 0.10.1 for the correction", "known_error": "Twenty-four acceptors' levels were 0.26 eV from measured ones on average, and mostly too deep, and localised holes were up to 0.8 eV too deep; formation energies were 0.5 eV off for Schottky and Frenkel pairs, nearly all in halides, and a like calculation of neutral oxygen vacancies was 0.8 eV off."}, "notes": ["The remaining notes are on the crystal's structure and ground state.", "The gap of an oxide of Zn, Cd, In or tetravalent Sn in r²SCAN is often half the real one."], "caution": "Some of these results are doubtful; see the notes after them.", "values": {"host_band_gap_eV": 3.34, "stable_charges": [0, -1], "further_charges_may_be_stable": true, "transition_levels": [{"charges": "0/-1", "above_valence_band_eV": 0.86, "below_conduction_band_eV": 2.48, "kind": "hole localised at the defect"}], "formation_energy_with_fermi_level_at_valence_band_top_eV": {"+1": 2.5, "0": 2.21, "-1": 3.07}, "formation_energy_with_fermi_level_in_mid_gap_eV": 1.4, "growth_for_these_energies": {"favours_the_defect": "most", "chemical_potentials_from_elements_at_0_K_eV": {"Mg": -5.14, "Al": -6.62}, "in_equilibrium_with": ["the phases into which the crystal would decompose, in its place", "O₂ gas at 1000 K and 1 bar", "solid Al₂O₃ from the Materials Project", "solid MgAl₂O₄ from the Materials Project"]}, "unpaired_electrons": {"0": 1, "-1": 0}, "capture_of_a_carrier": {"charge_before": 0, "captures": "electron", "zero_phonon_line_eV": 2.48, "relaxation_energy_eV": 0.88, "mean_phonon_energy_meV": 52, "huang_rhys_factor": 17.0, "classical_barrier_to_nonradiative_capture_eV": 0.73, "emission_peak_if_radiative_eV": 1.6, "emission_width_at_300_K_eV": 0.58}}, "structure": {"cell": {"a": 8.851, "c": 10.459}, "sites": [["In", "18f", 0.0422, 0.267, 0.2066], ["Al", "3a", 0, 0, 0], ["Al", "3b", 0, 0, 0.5], ["O", "18f", 0.0246, 0.1979, 0.4031], ["O", "18f", 0.0265, 0.1829, 0.8877]], "relaxed_in": "r²SCAN", "starting_structure": "a calculated one from the Alexandria database"}, "ground_state": {"method": "r²SCAN", "program": "our DFT code", "energy_above_hull_meV_per_atom": 25, "magnetic_order": "none"}, "notes_on_the_results": {"notes": ["Charges from +1 to −1 were calculated, in a supercell of 80 atoms whose images lie 10.5 Å apart. There, at one mean-value k-point, away from Γ, VASP relaxed ten defect structures with PBEsol, and then, with r²SCAN, the best at each charge that the defect held. A relaxation stops, often at its first step in the second functional, once it is predicted to gain under 4 meV more in the first or 8 meV in the second, and that gain is counted. One that runs out of steps may have up to 50 meV left. The size correction (after Kumagai and Oba) uses a static permittivity of 10.0 to 11.1 by axis. Of two sites it is on the one that is lowest at a charge of −1, by 0.13 eV in PBEsol. Its other charges were started only there, and on another site its levels may differ.", "Aligned by the mean electrostatic potential, HSE06's valence-band top lies 0.76 eV below r²SCAN's, and its conduction-band bottom 0.20 eV above r²SCAN's, whose gap is 2.38 eV with the supercell's settings. Unless it is said below, a deep level stays put while those edges move, so its depth changes by that edge's shift.", "At the level (0/−1) the hole is localised on a pair of O that were 2.83 Å apart. Its energy is taken from the orbital that it empties, in the distorted cell with that orbital filled, since r²SCAN would spread it out, and moves with the valence-band top from r²SCAN to HSE06. It isn't known whether the defect can turn positive, since no starting structure put a second hole into the first one's distortion.", "At a charge of −1, it has 6 O at 2.06 Å, where Al had 6 O at 1.94 Å. At a charge of 0 the defect has the localised hole. It is shared by two O, which close from 2.83 to 2.66 Å and hold 46% and 26% of its orbital.", "At a charge of +1 it or the atoms near it can rearrange, but the best such structure that was found misses being stable by 0.28 eV where it comes nearest: it has 6 O at 1.95 to 2.06 Å, where Al had 6 O at 1.94 Å.", "These energies put the crystal 25 meV per atom above its competing phases of other formulas, which is within the functional's error, so it is taken as level with them, which narrows the chemical potentials' range or fixes them.", "At a charge of 0 the defect can capture an electron from the conduction-band bottom, which frees 2.48 eV. The atoms then move, by 2.3 amu^½ Å in mass-weighted distance, and give 0.88 eV to phonons, so the emission peaks at 1.60 eV. Of that relaxation, 0.31 eV is the correction for the cell's size, mostly for the ions' polarisation beyond it. The motion and its forces are only those within the cell. By the forces that set off that motion, the phonons' mean energy is 52 meV, and so the Huang–Rhys factor is 17. That makes the band 0.50 eV wide at half its height in the cold, and 0.58 eV at 300 K. The two states' parabolas cross 0.73 eV up, which is the classical barrier to capture without light. Any error in HSE06's gap passes into these energies. Stiff modes rule the phonons' mean energy, so the Huang–Rhys factor is a lower bound. In our tests in GaN, this method's emission peaks were 0.15 to 0.9 eV too low.", "By this method a hole also traps itself in the perfect crystal, by 0.36 eV, so no more than the rest of its depth binds it to the defect.", "O₂ is taken as no richer than at 1000 K and 1 bar, and all else is at 0 K. With the Fermi level less than 0.26 eV below the conduction-band bottom its energy is below zero, so it would form until it had pushed the Fermi level back.", "Only the nearest neighbours are listed, so longer bonds may be left out. HSE06 often makes so wide a gap too narrow, by a few tenths of an eV or, in the widest, by over 2 eV, so levels may lie further from one edge or both than is given, and one just inside the true gap may be missed. The edges' error also passes into the formation energies of charged states, and of those with a shallow or localised carrier."]}, "run_times": {"this_property": ["Our DFT code, r²SCAN single point (20 atoms, 54 k-points): 8 s on 4 vCPUs (AMD EPYC).", "Our DFT code, HSE06 single point with band energies (20 atoms, 54 k-points, bands at 2 k-points): 81 s on 16 vCPUs (AMD EPYC).", "Our DFT code, r²SCAN single point with band energies (20 atoms, 81 k-points, bands at 4 k-points): 9 s on 4 vCPUs (AMD EPYC).", "Our DFT code, r²SCAN DFPT Γ-point phonons, permittivity and Born charges with their ground state (20 atoms, 81 k-points, further k-points of its own for the field's response): 68 s on 16 vCPUs (AMD EPYC).", "pydefect, finite-size charge corrections, 13 runs: 2 to 3 s each on 4 vCPUs, summing to 28 s.", "Its runs, timed or not, include those on the perfect crystal, and any on an element, but not those behind its hull of competing phases."]}}